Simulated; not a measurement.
{"step": "AlCl2F* → AlCl2* + F*", "face": "Al₃Ti(110)", "about": "Part of a network of reactions for the thermal atomic layer deposition of Al3Ti on itself. The slab was cut from the crystal at rev-vdW-DF2's lattice (a = 3.833, c = 8.610 Å), and is 8.1 Å thick, with its lowest 57% of atoms held and Al outermost. In rev-vdW-DF2 it had the lowest surface energy of 23 endings of 9 low-index faces that aren't polar, each in its smallest cell, at chemical potentials midway between those of the film's equilibria with its two neighbouring solids. In rev-vdW-DF2's tests of this slab with Cl, CO and an adatom, a finer k-mesh than the energies' moved an energy of adsorption by up to 0.03 eV (1.9%), a wider cell (where the site was the same) by 0.007 eV (0.5%), and more held layers by 0.07 eV (4.5%), where the percentages are of those energies' mean size.", "method": "Plane-wave PAW DFT in our DFT code. rev-vdW-DF2 made the structures and vibrations, from starts that learned potentials proposed, and r²SCAN+rVV10, optB88-vdW and RPBE are single points on those structures. optB88-vdW is close kin to rev-vdW-DF2, so their agreement shows little, and RPBE has no dispersion, so it binds large fragments too weakly. A star marks what is adsorbed. Each fragment is alone in its cell on a clean face, where a film that grows is crowded and rough. Energies are electronic, with no zero-point energy unless they say so. The slab is Al66Ti18, with its lowest 48 atoms held, in a cell of 1.40 nm² by 25 Å, with a dipole correction. Its k-mesh is 2×2 shifted for structures and 3×3 shifted for energies, which are extrapolated from a Gaussian smearing of 0.2 eV. Each energy had a search for lower electronic states. rev-vdW-DF2's also tested for a magnet, and the other methods have spin only where it found one. Wavenumbers are with the slab held still, so by the reduced mass the stretch of a bond to one of its atoms is too low, by up to about half where that atom is much the lighter. Reactants and products are each at their lowest found, and apart, from runs that aren't among those timed here. Free molecules and solids were relaxed in rev-vdW-DF2 too, in cells and meshes of their own, and each method has one cutoff for them and the slab. Atoms count as bonded within 1.22 times the sum of their covalent radii plus 0.1 Å, and hollows of different stacking aren't told apart.", "search": "The learned potential PET-MAD began 18 scans and 40 guesses with the bonds half made, and refined the lowest, which it also tried at 24 other places. Another learned potential climbed from 32 copies of the lowest tops. DFT tried 3 of the lowest paths, and a lower one may exist. Moves between sites and conformers are taken to be faster than the step. One calculator jumped between all these structures, which is the likely cause of any warning on its trajectory's energy.", "known_errors": ["Against 15 barriers of small molecules on Ru, Rh, Ir and NiAl, derived from measurements (three are those of functionals that match molecular beams, one of them RPBE), the mean absolute error was 0.41 eV (46% of the mean size) in rev-vdW-DF2, 0.50 (55%) in r²SCAN+rVV10, 0.35 (39%) in optB88-vdW and 0.16 (18%) in RPBE. On average rev-vdW-DF2 put the 7 from the gas 0.56 eV (77%) too low, the 5 splittings on the surface 0.29 eV (31%) too low and the 3 recombinations 0.28 eV (22%) too high. In rev-vdW-DF2, 29 differences between them of over 0.2 eV (0.87 on average) were 58% off, and 86% had the right sign. So rev-vdW-DF2 missed our pass mark (0.2 eV and 25%, with differences under 50% off and 85% right in sign). RPBE met it. Trends between faces are barely tested. No measured case had a halogen, a precursor or a large ligand, or was on Mo or a silicide.", "In all 26 whole reactions that were checked against tabulated enthalpies (of metal halides, carbonyls and RuO₄), all four methods put the way from the gaseous precursor to the film too far uphill, by a mean 1.6 to 1.9 eV a molecule (47% to 57% of the mean size). Their spread doesn't show this error, and how it's shared among the steps is unknown.", "A random 162 steps were searched again on PET-MAD alone, about three times as hard and from another seed. In rev-vdW-DF2 its top was over 0.1 eV lower (about 14% of a typical barrier) in 24, and that much higher in 11. Only 10 of the lower ones were converged saddles that lead to the products, and those were at most 0.5 eV lower.", "As a test of the program alone, VASP made r²SCAN+rVV10 single points on the same structures for 1099 steps of smaller fragments without spin. Its barriers differed from our DFT code's by a mean 0.004 eV (0.6% of their mean size), and by at most 0.03."], "outcome": "The top is a saddle that was converged on DFT's forces, with a negative curvature along its mode. DFT relaxations from its two sides gave the structures before and after it. Those could stop at 0.05 eV/Å, so either may be a shelf and no true minimum.", "top_above_the_reactants_eV": {"rev-vdW-DF2": 0.6, "r²SCAN+rVV10": 0.7, "optB88-vdW": 0.62, "RPBE": 0.55, "range": "0.15 eV, 24% of their mean size (0.10 eV without RPBE)"}, "top_above_the_free_molecule_eV": {"rev-vdW-DF2": -1.53, "r²SCAN+rVV10": -1.59, "optB88-vdW": -1.52, "RPBE": -0.82, "range": "0.77 eV, 56% of their mean size (0.07 eV without RPBE)", "signs": "agree"}, "reaction_energy_eV": {"rev-vdW-DF2": 0.44, "r²SCAN+rVV10": 0.5, "optB88-vdW": 0.46, "RPBE": 0.4, "range": "0.10 eV, 22% of their mean size (0.06 eV without RPBE)", "signs": "agree"}, "rates": {"about": "By transition-state theory, at kT/h over the highest in free energy of the top and the two sides, with no tunnelling, diffusion or count of equivalent paths. Where two fragments meet, a constant is per site, and is to be multiplied by both coverages. The adsorbate's atoms vibrate harmonically on a rigid slab, with imaginary modes and those under 50 cm⁻¹ raised to that, which understates the entropy of what is loosely bound.", "°C": [200, 300, 400], "forward": {"rev-vdW-DF2_zero_point_change_to_the_top_eV": -0.02, "rev-vdW-DF2_prefactor_over_the_top_at_300_°C_per_s": "1.3e+13", "log10_rate_constant_per_s": {"rev-vdW-DF2": [6.9, 8.0, 8.8], "r²SCAN+rVV10": [5.8, 7.1, 8.0], "optB88-vdW": [6.7, 7.9, 8.7], "RPBE": [7.5, 8.5, 9.2], "range": [1.7, 1.4, 1.2], "range_without_RPBE": [1.1, 0.9, 0.8]}}, "backward": {"rev-vdW-DF2_zero_point_change_to_the_top_eV": -0.01, "rev-vdW-DF2_prefactor_over_the_top_at_300_°C_per_s": "3.9e+12", "log10_rate_constant_per_s": {"rev-vdW-DF2": [10.9, 11.2, 11.4], "r²SCAN+rVV10": [10.5, 10.9, 11.1], "optB88-vdW": [11.0, 11.3, 11.5], "RPBE": [11.0, 11.3, 11.5], "range": [0.5, 0.4, 0.4], "range_without_RPBE": [0.5, 0.4, 0.4]}}, "from_the_gas": {"about": "Of an ideal gas that is trapped at every collision, and then either leaves or takes this step, on 15 sites a nm².", "collisions_per_site_and_s_at_10_Pa": [7500.0, 6800.0, 6300.0], "log10_chance_per_collision": {"rev-vdW-DF2": [0.0, 0.0, 0.0], "r²SCAN+rVV10": [0.0, 0.0, 0.0], "optB88-vdW": [0.0, 0.0, 0.0], "RPBE": [0.0, 0.0, 0.0], "range": [0.0, 0.0, 0.0], "range_without_RPBE": [0.0, 0.0, 0.0]}}}, "in_rev-vdW-DF2": {"apart": {"AlCl2F*": "Al to 4 Al and 1 Ti; Cl to 1 Al; F to 1 Al", "AlCl2*": "Al to 4 Al and 1 Ti; Cl to 1 Al", "F*": "F to 2 Al"}, "along_the_path": {"before": {"eV_against_the_top_on_the_structures_mesh": -0.59, "parting_Al1–F4_Å": 1.86, "bonded": "Al to 4 Al and 1 Ti; Cl to 1 Al; F to 1 Al"}, "top": {"eV_against_the_top_on_the_structures_mesh": 0.0, "parting_Al1–F4_Å": 3.1, "bonded": "Al to 4 Al and 1 Ti; Cl to 1 Al; F to 1 Al"}, "after": {"eV_against_the_top_on_the_structures_mesh": -0.15, "parting_Al1–F4_Å": 3.57, "bonded": "Al to 4 Al and 1 Ti; Cl to 1 Al; F to 2 Al"}}, "at_the_top": {"bonds_to_the_slab_Å": {"Al1–Ti(s)": [2.6], "Al1–Al(s)": [2.83, 2.87, 2.91, 2.94], "Cl3–Al(s)": [2.49], "F4–Al(s)": [1.75]}, "own_bonds_Å": {"Al1–Cl2": 2.18, "Al1–Cl3": 2.28}, "bader_charge_e": -1.61, "bader_charges_e": {"Al1": 0.98, "Cl2": -0.81, "Cl3": -0.85, "F4": -0.93}, "work_function_eV": {"clean": 4.3, "with_it": 4.76}, "d_band_centre_of_the_bonded_atoms_when_clean_eV": 1.23, "largest_move_of_a_slab_atom_Å": 0.1, "wavenumbers_cm-1": "118i 36 54 62 102 116 140 179 187 362 451 477", "structure_Å": "Al1 0.00 0.00 1.32; Cl2 1.10 -1.16 2.79; Cl3 -1.29 1.48 2.48; F4 -2.31 -2.05 1.60; Ti(s) -0.08 -0.08 -1.28; Al(s) -1.45 -2.23 0.08; Al(s) 1.30 2.10 -0.06; Al(s) 1.31 -2.25 0.01; Al(s) -1.51 2.11 0.08"}}, "notes": ["No barrier was sought between the gas and its adsorbed state."], "run_times": ["a search for a fragment's poses with the learned potential PET-MAD (88 atoms): 362 s on 16 vCPUs (AMD EPYC).", "a search for a step's saddles with the learned potential PET-MAD (88 atoms): 344 s on 16 vCPUs (AMD EPYC).", "rev-vdW-DF2 search for a saddle and its ends in our DFT code, with the learned potential PET-MAD choosing the steps, 2 runs (88 atoms): 671 to 712 s each on 16 vCPUs (Intel Xeon).", "rev-vdW-DF2 relaxation of a slab in our DFT code (84 atoms): 22 s on 16 vCPUs (AMD EPYC).", "rev-vdW-DF2 single point on a slab in our DFT code, with a search for lower electronic states, 3 runs (84 to 88 atoms): 16 to 283 s each on 16 vCPUs (AMD EPYC).", "r²SCAN+rVV10 single point on a slab in our DFT code, with a search for lower electronic states, 2 runs (84 to 88 atoms): 87 to 108 s each on 16 vCPUs (AMD EPYC).", "optB88-vdW single point on a slab in our DFT code, with a search for lower electronic states, 2 runs (84 to 88 atoms): 23 to 44 s each on 16 vCPUs (AMD EPYC).", "RPBE single point on a slab in our DFT code, with a search for lower electronic states, 2 runs (84 to 88 atoms): 21 to 28 s each on 16 vCPUs (AMD EPYC).", "searches for saddles and their ends with a learned potential, and not DFT (88 atoms): 23 s on one shared H100.", "rev-vdW-DF2 force constants of an adsorbate by finite differences in our DFT code (88 atoms): 299 s on 16 vCPUs (AMD EPYC)."]}